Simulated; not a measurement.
{"formula": "CuScSe2", "space_group": "P2/m", "property": "band gap", "method": {"name": "HSE06, without phonons or spin–orbit coupling, but for the values that name the coupling", "program": "dft", "known_error": "In our tests on 80 compounds of Cu or Ag, HSE06 missed the measured gap by 0.35 eV on average, and was usually too narrow."}, "notes": ["Coordinates of k are in the reciprocal axes of the conventional cell."], "structure": {"cell": {"a": 6.34, "b": 3.901, "c": 6.736, "beta": 90.83}, "sites": [["Cu", "2m", 0.3775, 0, 0.3372], ["Sc", "1a", 0, 0, 0], ["Sc", "1f", 0, 0.5, 0.5], ["Se", "2m", 0.2399, 0, 0.6738], ["Se", "2n", 0.2449, 0.5, 0.1649]], "relaxed_in": "r²SCAN", "starting_structure": "a calculated one from the Alexandria database"}, "values": {"band_gap_eV": 1.23, "gap_type": "indirect", "valence_top_at": "Γ", "conduction_bottom_at": "zone-boundary point k = (0.5, 0.5, −0.5)", "least_direct_gap_eV": 1.71, "least_direct_gap_at": "Γ", "band_gap_with_spin_orbit_eV": 1.17}, "ground_state": {"method": "r²SCAN", "program": "dft", "energy_above_hull_meV_per_atom": 8, "band_gap_eV": 0.61, "magnetic_order": "none"}, "notes_on_the_results": {"notes": ["The gap with spin–orbit coupling is HSE06's, less the 0.06 eV that the coupling takes from the gap in r²SCAN on this structure.", "The remaining notes are on the crystal's structure and ground state.", "The crystal lies 8 meV per atom above another structure of this formula, one from the Materials Project in space group C2/m."]}, "run_times": {"this_property": ["HSE06 single point with band energies (8 atoms, 105 k-points, bands at 3 k-points): 61 s on 16 vCPUs (Intel Xeon).", "r²SCAN+SOC single point with band energies (8 atoms, 90 k-points, with a search for the band edges over many further k-points): 13 s on 16 vCPUs (AMD EPYC).", "Together these used 20 vCPU-minutes.", "Of these, the runs added for a study of the band edges with spin–orbit coupling (methods run: r²SCAN+SOC) used 3.5 vCPU-minutes.", "A calculation may also rest on runs that weren't added for it."]}}